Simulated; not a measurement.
{"title": "On bare α-Al₂O₃(0001), SO₂Cl₂ hands one Cl to one Al atom, while the rest of it bonds to an O atom", "sort": "barrier of a ligand's transfer to an oxide", "process": "A model of a step in thermal atomic layer etching. Materials and reagents are varied systematically, so this pair needn't be a known or workable etch.", "equation": "O* + SO₂Cl₂ → O–SO₂Cl* + Cl*", "notation": "A star marks what is bound to the surface. Each gas is the one written molecule, though some would condense or form dimers, as those of Al and Ga do strongly.", "surface": "bare α-Al₂O₃(0001). The reacting atom is one of the top Al atoms, chosen for its low coordination. It starts with 3 O as neighbours. Only paths that hand the ligand to that atom were searched.", "series": [{"series": "On oxides, SO₂Cl₂ hands one Cl to a metal atom, while the rest of it bonds to an O atom", "what_changes": "the surface", "here": "bare α-Al₂O₃(0001)"}, {"series": "On bare α-Al₂O₃(0001), a reagent hands one Cl to one Al atom, while the rest of it bonds to an O atom", "what_changes": "the reagent", "here": "SO₂Cl₂"}], "method": {"slab": "The slab was cut from the bulk crystal, with 4 Al–O₃–Al layers, of which the lowest is held. Its back is bare and relaxed. For this record DFT relaxed all but the 35 held atoms of the slab's 140 (Al₅₆O₈₄), in a periodic cell of 12.58 by 12.58 Å at 120° (1.37 nm²) that is 25 Å high.", "dft": "Plane-wave PAW DFT, with a cutoff of 540 eV (around which the plane waves fade out), the Γ point alone, Gaussian smearing of 0.02 eV and a dipole correction. Each gas is one molecule in a box, at the same cutoff. Structures were converged on r²SCAN+rVV10's own forces, to 0.03 eV/Å unless a doubt says otherwise, by our optimiser, in which a learned potential only chooses the next point. Each energy is then a single point with a search for lower electronic states, magnetic ones included. The values in HSE06-D3(BJ), rev-vdW-DF2, RPBE and ωB97M-V are such single points on r²SCAN+rVV10's structures, and not those methods' own minima or saddles. RPBE has no dispersion term, so can put a state that dispersion binds, as it does a large adsorbed molecule, far too high.", "search": "Paths were searched with the potential PET-MAD (PET-MAD-S 1.6, learned from r²SCAN without spin), with D3(BJ) added. From 16 choices of reacting atoms it relaxed 297 poses with the bonds half made, tried to climb from 31 of them to saddles, and drove the bonds from 30 other starts, and found 20 paths, repeats included. The choices were of these sorts: S goes to a bridging O of the same Al atom; S goes to a bridging O that isn't bonded to that Al atom. 2 of the lowest paths were then tried in the DFT run that was kept. A path, or another reaction altogether, may exist.", "zero_point_terms": "They are harmonic, from the vibrations of 11 atoms at and around the reacting bonds, with all the others held.", "warnings": "The optimiser's points go through the program's interface for dynamics, which can warn of a trajectory's energy whenever the search jumps to an unrelated structure. A real change of electronic state at a given structure shows against its single point, and is then listed as a doubt."}, "known_errors": ["This sort of step hasn't been checked against measurements on surfaces.", "A search with twice the effort and another seed led DFT to a highest saddle or a product over 0.1 eV lower in 8 of 28 repeated cases (by up to 1.19 eV), and to another sort of outcome in 3. On bare oxides alone, it found a lower one in 4 of 7. A finer k-mesh changed 14 cases' energies by 0.003 eV on average (0.4% of their mean size), and by at most 0.01.", "Molecules and crystals passed our check of the changes between like cases, against measured or tabulated enthalpies, which include the vibrations that these energies lack. r²SCAN+rVV10's mean errors, with their shares of the enthalpies' mean size, were 0.17 eV (5%) for 19 sublimations of halides, 0.10 eV (9%) for 13 gaseous dimers and adducts, 0.31 eV (33%) for 9 gas reactions that each exchange two to four F for Cl (half of it from InF₃ alone) and 0.33 eV (35%) for 4 reactions that form gaseous acetylacetonates. In the first two groups its values mostly lie above the enthalpies. On r²SCAN+rVV10's structures the four shares were 4, 8, 50 and 52% in HSE06-D3(BJ); 11, 10, 39 and 46% in rev-vdW-DF2; 43, 42, 41 and 53% in RPBE; 4, 5, 35 and 24% in ωB97M-V.", "Energies are electronic ones, extrapolated to no smearing, with no zero-point, thermal or entropy terms and no spin–orbit coupling. They hold for this slab and coverage, and the slab's size wasn't varied for this case.", "Products in which the halogen has also taken the site of one of the surface's O weren't sought, so the series leave out the few that turned up. "], "doubts": ["Some of these results are doubtful; see the notes after them."], "reacting_bonds": {"where_the_product's_search_began": "S goes to a bridging O of the same Al atom", "bonds_to_form": ["Cl145–Al139", "S141–O126"], "bonds_to_break": ["S141–Cl145"], "bonds_free_to_break_or_stay": ["O126–Al139"]}, "outcome": "No path for this step was found, so the barrier is unknown. The search ended thus: “It reacted in another way first.” The product is the lowest that a separate search with the potential found, relaxed by DFT.", "values": [{"quantity": "barrier", "definition": "No path was found.", "eV": null}, {"quantity": "adsorption energy", "definition": "The energy of the adsorbed complex less that of the reactants apart. It's negative where the gas binds, before it reacts. Only places near the reacting sites were searched.", "eV": {"r²SCAN+rVV10": -1.14, "HSE06-D3(BJ)": -1.29, "rev-vdW-DF2": -0.96, "RPBE": -0.14, "ωB97M-V": -1.22}, "agreement": "The slab's 4 methods with dispersion agree on the sign, and span 0.33 eV, or 29% of r²SCAN+rVV10's value. RPBE, without dispersion, has the same sign as r²SCAN+rVV10.", "zero_point_term_to_add_eV": {"r²SCAN+rVV10": 0.03}}, {"quantity": "reaction energy", "definition": "The energy of the surface after the step less that of the reactants apart. It's negative where the step releases energy.", "eV": {"r²SCAN+rVV10": -2.67, "HSE06-D3(BJ)": -2.78, "rev-vdW-DF2": -2.44, "RPBE": -1.87, "ωB97M-V": -2.79}, "agreement": "The slab's 4 methods with dispersion agree on the sign, and span 0.35 eV, or 13% of r²SCAN+rVV10's value. RPBE, without dispersion, has the same sign as r²SCAN+rVV10.", "zero_point_term_to_add_eV": {"r²SCAN+rVV10": 0.03}}], "notes": ["DFT also converged a saddle of a proposed path, at -0.31 eV from the reactants apart, which isn't on the path that is given."], "states": {"about": "All of these are r²SCAN+rVV10's, unless a key names another method. An atom's number is its place in the cell, and a bonded neighbour is any atom within about 1.3 times the sum of the covalent radii, which at a saddle can be a mere contact. Energies count from the surface before the step, with any arriving gas far away. Stiff vibrations are the harmonic ones above 1300 cm⁻¹, of the atoms around the reacting bonds alone. A slab's gap and edges are those of the whole thin slab at its k-points, surface states and underside included, so they aren't the material's own. Where a molecule has no bound empty level, its LUMO is a state of its box. The dipole is the whole cell's, and is positive where its positive end is on top.", "in_order": [{"state": "the surface before the step", "is": "a minimum", "lengths_Å": {"O126–Al139": 1.69}, "bonded_neighbours_Å": {"O126": "Al139 1.69, Al112 1.80, Al105 1.89", "Al139": "O126 1.69, O130 1.69, O118 1.69"}, "bader_charges_e": {"O126": -1.71, "Al139": 2.55}, "gap_eV": {"r²SCAN+rVV10": 5.37, "HSE06-D3(BJ)": 6.18}, "band_edges_from_the_vacuum_eV": {"r²SCAN+rVV10": {"highest_filled": -6.65, "lowest_empty": -1.28}, "HSE06-D3(BJ)": {"highest_filled": -7.37, "lowest_empty": -1.19}}, "dipole_e_Å": 0.01}, {"state": "the arriving gas", "is": "a molecule of SO₂Cl₂", "lengths_Å": {"S141–Cl145": 2.03}, "stiff_vibrations_per_cm": [1442], "bonded_neighbours_Å": {"S141": "O143 1.42, O142 1.42, Cl145 2.03, Cl144 2.03", "Cl145": "S141 2.03"}, "bader_charges_e": {"S141": 2.97, "Cl145": -0.21}, "homo_lumo_gap_eV": {"r²SCAN+rVV10": 4.77, "HSE06-D3(BJ)": 5.97}}, {"state": "the adsorbed complex", "is": "a minimum off the path, the lowest that was found with the gas whole, which may lie at another site", "energy_eV": -1.14, "lengths_Å": {"S141–Cl145": 1.98, "O143–Al135": 1.93, "S141–Al135": 3.13}, "stiff_vibrations_per_cm": [1390], "bonded_neighbours_Å": {"Al135": "O114 1.71, O122 1.71, O133 1.71, O143 1.93", "S141": "O142 1.41, O143 1.45, Cl145 1.98, Cl144 1.99", "O143": "S141 1.45, Al135 1.93", "Cl145": "S141 1.98"}, "bader_charges_e": {"Al135": 2.58, "S141": 2.91, "O143": -1.41, "Cl145": -0.12, "sum over the atoms from the gas": -0.02}, "gap_eV": {"r²SCAN+rVV10": 2.2, "HSE06-D3(BJ)": 3.39}, "dipole_e_Å": 0.13, "other_bonds_since_the_reactants": "Al135–O143 formed"}, {"state": "the surface after the step", "is": "a minimum", "energy_eV": -2.67, "lengths_Å": {"Cl145–Al139": 2.11, "S141–O126": 1.5, "S141–Cl145": 3.55, "O126–Al139": 1.99}, "stiff_vibrations_per_cm": [1373], "bonded_neighbours_Å": {"O126": "S141 1.50, Al139 1.99", "Al139": "O130 1.72, O118 1.72, O126 1.99, Cl145 2.11", "S141": "O143 1.41, O142 1.48, O126 1.50, Cl144 2.03", "Cl145": "Al139 2.11"}, "bader_charges_e": {"O126": -1.47, "Al139": 2.56, "S141": 3.55, "Cl145": -0.84, "sum over the atoms from the gas": -0.3}, "gap_eV": {"r²SCAN+rVV10": 4.17, "HSE06-D3(BJ)": 5.34}, "band_edges_from_the_vacuum_eV": {"r²SCAN+rVV10": {"highest_filled": -7.19, "lowest_empty": -3.03}, "HSE06-D3(BJ)": {"highest_filled": -7.96, "lowest_empty": -2.62}}, "dipole_e_Å": -0.58, "other_bonds_since_the_reactants": "Al140–O142 formed, and Al105–O126 and Al112–O126 parted"}]}, "structures": {"about": "Positions in Å of the reacting groups and the atoms that hold them, with the vacuum along +z. The minima and saddles are r²SCAN+rVV10's. The slab is periodic in its plane, so two bonded atoms may be printed a cell apart.", "the surface before the step": "Al105 9.88 6.74 11.48; Al112 7.19 6.22 11.76; O118 10.56 3.56 12.62; O126 8.71 5.81 12.62; O130 7.69 3.08 12.62; Al139 8.98 4.15 12.76; Al140 8.09 8.82 12.76", "the surface after the step": "Al105 9.98 6.83 11.23; Al112 7.05 6.25 11.62; O118 10.47 3.58 12.60; O126 8.66 5.60 13.79; O130 7.72 3.11 12.63; Al139 9.05 3.67 13.58; Al140 8.10 8.71 13.08; S141 8.51 6.42 15.04; O142 8.26 7.84 14.74; O143 7.62 5.88 16.00; Cl144 10.37 6.45 15.84; Cl145 9.22 2.98 15.57"}, "notes_on_the_results": {"doubts": ["In the surface after the step the slab's own bonds Al105–O126 and Al112–O126 have also parted, and its energy includes that rebuilding."]}, "run_times": ["search for a molecule's low forms with the learned potential OrbMol-v2 (5 atoms): 14 s on 8 vCPUs (AMD EPYC).", "search for the step's paths with the learned potential PET-MAD and D3(BJ), 2 runs (145 atoms): 3,734 to 6,563 s each on 16 vCPUs (AMD EPYC, Intel Xeon).", "r²SCAN+rVV10 relaxation, with the learned potential PET-MAD choosing the steps, 5 runs (140 to 145 atoms): 45 to 191 s each on 16 vCPUs (AMD EPYC, Intel Xeon).", "r²SCAN+rVV10 single point, with a search for lower electronic states, 5 runs (140 to 145 atoms): 47 to 92 s each on 16 vCPUs (AMD EPYC, Intel Xeon).", "r²SCAN+rVV10 relaxation of a molecule in the DFT code, with the learned potential PET-MAD choosing the steps (5 atoms): 28 s on 8 vCPUs (AMD EPYC).", "r²SCAN+rVV10 single point of a molecule in the DFT code, with a search for lower electronic states (5 atoms): 22 s on 8 vCPUs (AMD EPYC).", "r²SCAN+rVV10 search for saddles and their ends in the DFT code, with the learned potential PET-MAD choosing the steps, 2 runs (145 atoms): 8,954 to 10,392 s each on 16 vCPUs (Intel Xeon).", "search for the lowest product with the learned potential PET-MAD and D3(BJ) (145 atoms): 454 s on 16 vCPUs (Intel Xeon).", "rev-vdW-DF2 single point of a molecule in the DFT code, with a search for lower electronic states (5 atoms): 23 s on 8 vCPUs (AMD EPYC).", "RPBE single point of a molecule in the DFT code, with a search for lower electronic states (5 atoms): 12 s on 8 vCPUs (AMD EPYC).", "HSE06-D3(BJ) single point of a molecule in the DFT code, with a search for lower electronic states (5 atoms): 20 s on 8 vCPUs (AMD EPYC).", "ωB97M-V single point of a molecule in the DFT code, with a search for lower electronic states (5 atoms): 39 s on 8 vCPUs (AMD EPYC).", "rev-vdW-DF2 single point, with a search for lower electronic states, 3 runs (140 to 145 atoms): 45 to 69 s each on 16 vCPUs (AMD EPYC, Intel Xeon).", "RPBE single point, with a search for lower electronic states, 3 runs (140 to 145 atoms): 44 to 68 s each on 16 vCPUs (Intel Xeon, Intel Xeon Platinum 8488C).", "HSE06-D3(BJ) single point, with a search for lower electronic states (140 atoms): 14 s on one H200.", "ωB97M-V single point, with a search for lower electronic states (140 atoms): 20 s on one H200.", "HSE06-D3(BJ) single point, with a search for lower electronic states (145 atoms): 218 s on 16 vCPUs (AMD EPYC).", "ωB97M-V single point, with a search for lower electronic states (145 atoms): 815 s on 16 vCPUs (Intel Xeon).", "r²SCAN+rVV10 force constants by finite differences in the DFT code, 3 runs (140 to 145 atoms): 232 to 560 s each on 16 vCPUs (AMD EPYC).", "r²SCAN+rVV10 force constants by finite differences in the DFT code (5 atoms): 74 s on 8 vCPUs (AMD EPYC).", "HSE06-D3(BJ) single point, with a search for lower electronic states (145 atoms): 14 s on one H100.", "ωB97M-V single point, with a search for lower electronic states (145 atoms): 37 s on one H100."]}